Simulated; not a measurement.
{"formula": "BaZrSiO5", "space_group": "C2/c", "property": "orbital make-up of the electronic states", "method": {"name": "r²SCAN, with Löwdin's projections of the states", "program": "our DFT code", "known_error": "In our tests on 61 crystals, our DFT code and VASP agreed within 0.05 eV on a centre and 1 point on a share nine times in ten, but another choice of orbitals often changes a share by 10 to 60% of itself, and typically moves a centre by 0.1 eV, or by 0.3 for an early metal's d and 0.7 for a metal's p."}, "notes": ["Our DFT code projects the states on free atoms' orbitals, made orthogonal by Löwdin's method, and our own script averages over energy, so counts and shares are approximate.", "A shell's centre is the mean energy of the middle 80% of its filled states, over all its element's atoms, and its marks are the means around their 10% and 90% points. Its count includes its share of the bonds, so a formally empty shell has one too.", "What a shell has below the lowest energy that is counted, as in the 2s bands of N, O and F, is left out, so its count can be short.", "Energies are from the valence-band top, and states are counted down to −12 eV, or −17 for Ba 5p. A shell may have gaps between its marks, so its centre is a mean and needn't be a level. Weight in a distant band can pull a mark far out, and the centre too.", "The shares of the highest filled and the lowest empty state are means over any states that are degenerate with them. Those within 0.3 eV can differ, since a flatter band nearby can outweigh that state.", "The rest of the states lies in shells that aren't named, such as most elements' outer s, or in no orbital, as between the atoms. Most metals' empty p shells aren't projected on, so their neighbours' counts and shares take in part of that weight.", "The empty d shell of Ba is projected on for the shares, and not for the counts.", "The d shell of Ba is wide enough to take in part of the neighbours' states, so its weight in the filled states can be too high.", "These states are calculated without spin–orbit coupling, which would split Ba 5p.", "The remaining notes are on the crystal's structure and ground state.", "The gap in r²SCAN is typically 20 to 30% too narrow, by our tests."], "structure": {"cell": {"a": 7.049, "b": 9.432, "c": 7.565, "beta": 113.78}, "sites": [["Ba", "4e", 0, 0.335, 0.25], ["Zr", "4a", 0, 0, 0], ["Si", "4e", 0, 0.6879, 0.25], ["O", "4e", 0, 0.0684, 0.25], ["O", "8f", 0.0854, 0.2103, 0.6199], ["O", "8f", 0.1847, 0.4172, 0.8939]], "relaxed_in": "r²SCAN", "starting_structure": "a calculated one from the Alexandria database"}, "values": {"filled_shells": {"Ba 5p": {"electrons_per_atom": 5.9, "centre_eV": -9.91, "lower_mark_eV": -10.1, "upper_mark_eV": -8.1}, "Zr 4d": {"electrons_per_atom": 1.8, "centre_eV": -2.8, "lower_mark_eV": -5.0, "upper_mark_eV": -1.0}, "Si 3p": {"electrons_per_atom": 0.9, "centre_eV": -3.71, "lower_mark_eV": -4.4, "upper_mark_eV": -1.8}, "O 2p": {"electrons_per_atom": 5.1, "centre_eV": -1.97, "lower_mark_eV": -4.6, "upper_mark_eV": -0.4}}, "shares_within_0.3_eV_of_the_valence_band_top_percent": {"O 2p": 95, "Zr 4d": 1, "Ba 5d": 1, "the rest": 3}, "shares_within_0.3_eV_of_the_conduction_band_bottom_percent": {"Zr 4d": 76, "O 2p": 8, "Ba 5d": 6, "Si 3p": 2, "the rest": 8}, "shares_of_the_highest_filled_state_percent": {"O 2p": 96, "Zr 4d": 1, "the rest": 2}, "shares_of_the_lowest_empty_state_percent": {"Zr 4d": 69, "Ba 5d": 9, "O 2p": 8, "Si 3p": 1, "the rest": 14}}, "ground_state": {"method": "r²SCAN", "program": "our DFT code", "energy_above_hull_meV_per_atom": 45, "magnetic_order": "none"}, "notes_on_the_results": {"notes": ["The highest energy at which Ba 5p holds most of the states is −9.70 eV, and the next band begins 3.40 eV above that."]}, "run_times": {"this_property": ["Our DFT code, r²SCAN single point with density of states, 2 runs (16 atoms, 100 k-points, 968-point k-mesh for the density of states): 29 to 40 s each on 16 vCPUs (AMD EPYC).", "Of these, the runs added for the analysis of the shells (methods run: r²SCAN) used 11 vCPU-minutes.", "Of these, the runs added for the analysis of the band edges (methods run: r²SCAN) used 7.7 vCPU-minutes.", "A calculation may also rest on runs that weren't added for it."]}}